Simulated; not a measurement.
{"what": "The least recoil energy that knocks H₂O off a surface, as in sputtering and in the ion step of plasma atomic layer etching", "surface": "α-cristobalite SiO₂(101) with 4.9 single silanols per nm², then modified (added HCl: 1 in the cell, or 0.6 per nm²)", "kick": "It's given to the group H₂O, led by its O, along the outward normal. All its atoms get the same velocity, whereas a real collision usually hits one. Of a recoil of the O alone, only 89% would be the motion of the group as a whole, so its threshold could be quite different.", "series": "Other records change the material, its ending, the modifier, its coverage, the kicked atoms or the angle.", "method": "Born–Oppenheimer molecular dynamics in plane-wave PAW DFT, with r²SCAN in VASP, a cutoff of 400 eV and no dipole correction. It has Γ alone, Gaussian smearing of 0.08 eV, whose free energy it follows, and the PAW files Cl, H, O and Si.", "search": "The kicked atoms are given one common velocity, and the rest start still, at 0 K. Velocity Verlet moves them on VASP's forces, with no thermostat and a time step that keeps each move under about 0.1 Å. As bonds stretch, the electrons are solved again from spin-polarised starts, and a lower state is taken. A trial near the threshold then goes back to about where that state became the lower. The energy that it still gains is added to the outward motion of the kicked atoms and their ligands. A trial ends once the leading atom has turned back, or has come clear, with whatever it carries, by 2.5 Å more than the covalent radii's sum and at least 4 Å, or by 0.8 Å less once it's over the whole slab and pulled by under 0.2 eV/Å. One that does neither in 1.6 ps or 700 steps, or that nears the slab's next image, counts as not leaving. One that is clear counts as leaving if it has energy to spare. That is its kinetic energy along the normal, less the binding that remains and the numerical drift of the total energy, of which a hot molecule, or one with atoms that weren't kicked, is charged only its rise's share. The binding comes from the slab and the fragment calculated apart, each neutral and as it stands. Kicks are tried until one that takes it off and one that doesn't lie within 6%. That assumes that a stronger kick never does less, which can fail where the atom runs into others or can take them with it. Where that seemed likely, a weaker kick was tried too.", "limits": "This is one site and one direction, and counts only the first flight. What leaves is taken to be neutral, and the electrons stay in their lowest state that was found. Their total spin is free to change, which a real flight may be too quick for, and would then cost more. There are no vibrations, which would spread the threshold, and no spin–orbit coupling, which would lower it for a heavy open-shell atom. It isn't the ion energy at which sputtering begins, since an ion passes on only part of its energy, and that has to be turned outwards.", "check_against_measurements": "Three thresholds in r²SCAN were checked against electron-beam damage. A threshold's largest part is the energy to free an atom, which was checked by 24 elements' cohesive energies, without zero-point or spin–orbit terms. In r²SCAN those are a mean of 0.36 eV (6%) off, and the differences between elements 0.51 eV (25%), of which 94% have the right sign. The three thresholds meet the marks that were set beforehand, and those differences miss theirs, of 20%. Neither check has a surface of this sort, so it's unchecked.", "slab": "ClH₁₇O₆₄Si₃₂, over 163 Å². The slab was cut from the bulk crystal, with two sheets of tetrahedra. Its lowest layers are held at the bulk's places, and their cut bonds are capped with H. Its top was annealed with the learned potential PET-MAD-S 1.6, and r²SCAN+rVV10 then chose among several forms. The modified layer is the lowest, in r²SCAN+rVV10 in our DFT code, of those that learned potentials proposed after 3,279 trial structures. A plasma leaves a layer that is less ordered, and often thicker. Its lattice is r²SCAN+rVV10's, from our DFT code. Its free atoms were relaxed in r²SCAN in VASP, to a largest force of 0.04 eV/Å.", "threshold_in_r²SCAN": {"eV": 0.689, "between_eV": [0.6675, 0.7042], "found": "where the spare energy vanishes, by interpolation", "the_O_leaves_just_above_it_as": "H₂O", "ratio_to_the_frozen_removal_energy": 0.98}, "the_kicked_atoms": {"about": "In r²SCAN, before the kick. Bonds are judged by distance, up to 1.25 times the covalent radii's sum, but none is counted between a compound's cations, and only one for an H on a non-metal. Bader's charges scatter by about 0.1 e between like atoms.", "kicked_mass_Da": 18.0, "depth_of_the_O_under_the_highest_atom_Å": 0.34, "bonds_to_the_rest_Å": "none", "bonds_within_the_group_Å": {"O–H": [0.96, 0.97]}, "nearest_contact": "O–H, at 1.71 Å. With no bond by that rule, it may still be held by its charge or by hydrogen bonds.", "Bader_charges_e": {"the_kicked_O": -1.39, "the_whole_group": 0.02}, "the_slab's_gap_on_these_k_points_eV": 6.67}, "frozen_removal_energy": {"about": "The energy to take the kicked atoms far away with every atom frozen, theirs and the slab's, as single points on the r²SCAN structure. The slab and the free atoms are each neutral, and each the lowest that a few starting spins led to. The other methods start from r²SCAN's electronic states, and only rVV10 has long-range dispersion. Nothing relaxes, so it's more than a desorption energy.", "eV": {"r²SCAN": 0.7, "r²SCAN+rVV10": 0.78, "PBEsol": 0.73, "RPBE": 0.4, "HSE06": 0.62}, "the_methods": "agree that it costs energy", "spread_eV": 0.38, "spread_%_of_r²SCAN's": 53.6, "moments_in_r²SCAN_μB": {"free H₂O": 0, "the slab that is left": 0.0}}, "trials_in_r²SCAN": [{"kick_eV": 0.6675, "outcome": "H₂O comes clear, but would fall back", "after_fs": 124, "steps_calculated": 83, "highest_rise_of_the_group's_centre_Å": 2.29, "binding_that_remains_eV": 0.1, "spare_eV": -0.02, "drift_of_the_total_energy_%_of_the_kick": 7.6}, {"kick_eV": 0.7042, "outcome": "H₂O leaves", "after_fs": 114, "steps_calculated": 76, "highest_rise_of_the_group's_centre_Å": 2.26, "binding_that_remains_eV": 0.1, "spare_eV": 0.02, "drift_of_the_total_energy_%_of_the_kick": 8.0}, {"kick_eV": 0.7686, "outcome": "H₂O leaves", "after_fs": 103, "steps_calculated": 69, "highest_rise_of_the_group's_centre_Å": 2.25, "binding_that_remains_eV": 0.1, "spare_eV": 0.08, "drift_of_the_total_energy_%_of_the_kick": 7.1}, {"kick_eV": 1.281, "outcome": "H₂O leaves", "after_fs": 67, "steps_calculated": 45, "highest_rise_of_the_group's_centre_Å": 2.19, "kinetic_energy_along_the_normal_eV": 0.76, "binding_that_remains_eV": 0.11, "spare_eV": 0.59, "drift_of_the_total_energy_%_of_the_kick": 4.4}], "the_slowest_flight_that_left": {"about": "In r²SCAN, after the kick of 0.7042 eV. The rise, the kinetic energy and the pull are along the normal, for the centre of mass of the kicked atoms with any ligands that hung on them, less any that have broken away. Their moment is that within the PAW spheres, which hold only part of it.", "columns": ["fs", "rise_Å", "kinetic_energy_eV", "the_cell's_potential_energy_eV", "pull_back_eV_per_Å", "moment_μB"], "rows": [[19.3, 0.52, 0.61, 0.1, 0.32, 0.0], [40.3, 1.02, 0.44, 0.27, 0.34, 0.0], [65.8, 1.52, 0.3, 0.42, 0.0], [95.8, 2.0, 0.21, 0.51, 0.13, 0.0]], "hardest_pull_eV_per_Å": 0.4, "at_a_rise_of_Å": 0.81, "as_H₂O_comes_clear": {"angle_from_the_normal_deg": 14, "kinetic_energy_of_its_sideways_motion_eV": 0.01, "kinetic_energy_of_its_rotation_and_vibration_eV": 0.01, "kinetic_energy_of_the_slab_eV": 0.02, "largest_move_of_an_atom_of_the_slab_Å": 0.23}}, "tests_of_the_method": {"The frozen removal energy in r²SCAN on a shifted 2×2 mesh": {"eV": 0.7, "difference_eV": 0.0, "difference_%": 0.1}}, "structure": {"about": "In Å, with atoms counted from 0.", "cell": [[12.857, 0.0, 0.0], [-2.052, 12.692, 0.0], [0.0, 0.0, 23.9]], "symbols": ["O", "O", "O", "O", "Si", "Si", "Si", "Si", "O", "O", "O", "O", "Si", "Si", "Si", "Si", "O", "O", "O", "O", "O", "O", "O", "O", "Si", "Si", "Si", "Si", "O", "O", "O", "O", "H", "H", "H", "H", "H", "H", "H", "H", "Si", "Si", "Si", "Si", "O", "O", "O", "O", "O", "O", "O", "O", "O", "O", "O", "O", "O", "O", "O", "O", "Si", "Si", "Si", "Si", "O", "O", "O", "O", "Si", "Si", "Si", "Si", "O", "O", "O", "O", "O", "O", "O", "O", "Si", "Si", "Si", "Si", "O", "O", "O", "O", "Si", "Si", "Si", "Si", "O", "O", "O", "O", "O", "O", "O", "O", "O", "O", "O", "O", "H", "H", "H", "H", "H", "Cl", "H", "H", "H", "H"], "positions": [[7.535, 10.621, 3.332], [5.86, 1.102, 3.332], [11.262, 7.448, 3.332], [2.133, 4.275, 3.332], [8.264, 12.061, 3.355], [6.589, 2.542, 3.355], [-0.866, 8.888, 3.355], [2.862, 5.715, 3.355], [9.266, 0.518, 3.774], [5.539, 3.691, 3.774], [10.942, 10.037, 3.774], [1.812, 6.864, 3.774], [3.929, 9.813, 3.843], [2.254, 0.294, 3.843], [7.656, 6.64, 3.843], [11.383, 3.467, 3.843], [5.402, 9.162, 3.898], [1.675, 12.335, 3.898], [9.129, 5.989, 3.898], [0.0, 2.816, 3.898], [4.058, 11.358, 4.29], [2.383, 1.84, 4.29], [7.785, 8.186, 4.29], [11.512, 5.013, 4.29], [6.907, 9.536, 4.345], [5.232, 0.017, 4.345], [10.634, 6.363, 4.345], [1.505, 3.19, 4.345], [9.48, 12.096, 4.414], [7.806, 2.577, 4.414], [0.351, 8.923, 4.414], [4.078, 5.75, 4.414], [8.755, 12.333, 2.0], [7.08, 2.814, 2.0], [-0.375, 9.16, 2.0], [3.353, 5.987, 2.0], [3.405, 9.703, 2.474], [1.73, 0.184, 2.474], [7.132, 6.53, 2.474], [10.859, 3.357, 2.474], [9.105, 1.718, 4.857], [5.372, 4.892, 4.852], [10.781, 11.239, 4.86], [1.655, 8.065, 4.858], [2.952, 9.024, 4.861], [-0.775, 12.195, 4.86], [6.682, 5.839, 4.866], [10.405, 2.677, 4.863], [6.936, 10.162, 5.83], [5.264, 0.652, 5.825], [10.609, 6.958, 5.847], [1.5, 3.828, 5.83], [8.929, 1.148, 6.361], [5.129, 4.326, 6.345], [10.62, 10.685, 6.37], [1.509, 7.5, 6.368], [5.556, 8.474, 7.283], [1.773, 11.679, 7.254], [9.221, 5.37, 7.433], [0.071, 2.176, 7.276], [6.304, 9.911, 7.29], [4.612, 0.401, 7.273], [10.016, 6.783, 7.337], [0.872, 3.583, 7.293], [5.262, 11.099, 7.632], [3.593, 1.6, 7.62], [9.025, 7.999, 7.695], [-0.132, 4.781, 7.697], [9.402, 1.325, 7.902], [5.652, 4.484, 7.868], [11.102, 10.895, 7.908], [2.005, 7.712, 7.901], [10.878, 0.732, 8.149], [7.122, 3.823, 7.981], [-0.286, 10.28, 8.158], [3.474, 7.108, 8.163], [2.099, 9.277, 8.28], [-1.636, 12.461, 8.284], [5.819, 6.033, 8.284], [9.504, 2.892, 8.298], [5.03, 7.437, 8.42], [1.261, 10.648, 8.4], [8.62, 4.229, 8.4], [12.417, 1.13, 8.41], [7.461, 9.965, 8.414], [5.775, 0.408, 8.396], [11.239, 6.82, 8.391], [2.055, 3.585, 8.394], [5.034, 12.23, 8.769], [3.359, 2.713, 8.774], [8.786, 9.135, 8.84], [-0.316, 5.955, 8.796], [8.36, 0.53, 8.848], [4.636, 3.703, 8.856], [10.06, 10.134, 8.875], [0.96, 6.936, 8.858], [5.275, 8.095, 9.889], [1.486, 11.328, 9.868], [10.477, 7.267, 11.574], [-0.255, 1.811, 9.879], [4.674, 11.533, 10.195], [3.006, 1.989, 10.187], [8.458, 8.497, 10.281], [-0.578, 5.349, 10.288], [-0.644, 4.391, 10.397], [6.176, 8.046, 10.249], [9.17, 8.01, 10.768], [0.647, 1.822, 10.237], [2.395, 11.298, 10.208], [8.659, 4.885, 10.322], [11.144, 7.874, 11.914], [1.281, 13.784, 10.341], [5.1, 10.697, 10.423], [10.969, 6.527, 11.175]], "held_atoms": [0, 1, 2, 3, 4, 5, 6, 7, 8, 9, 10, 11, 12, 13, 14, 15, 16, 17, 18, 19, 20, 21, 22, 23, 24, 25, 26, 27, 28, 29, 30, 31, 32, 33, 34, 35, 36, 37, 38, 39], "kicked_atoms": [98, 110, 113], "direction_of_the_kick": [0, 0, 1], "moves_of_over_0.2_Å_by_the_end_of_the_trial_at_0.7042_eV": {"O 98": [-0.22, 0.07, 2.22], "H 106": [-0.03, 0.18, 0.14], "H 110": [-0.67, -0.08, 2.7], "H 113": [-0.03, 0.14, 2.52]}}, "run_times": ["r²SCAN relaxation in VASP (114 atoms): 710 s on 32 vCPUs (AMD EPYC).", "single point in VASP (r²SCAN), 8 runs (111 to 114 atoms): 50 to 194 s each on 32 vCPUs (AMD EPYC, Intel Xeon).", "single points of a free atom or molecule in VASP, in several spin states (r²SCAN), 5 runs (3 atoms): 31 to 78 s each on 16 vCPUs (AMD EPYC, Intel Xeon).", "a leg of a r²SCAN trajectory in VASP, 4 runs (114 atoms): 1,213 to 2,494 s each on 32 vCPUs (AMD EPYC, Intel Xeon).", "single points in VASP (r²SCAN, r²SCAN+rVV10, PBEsol, RPBE), 2 runs (111 to 114 atoms): 144 to 265 s each on 32 vCPUs (Intel Xeon).", "single points of a free atom or molecule in VASP, in several spin states (r²SCAN, r²SCAN+rVV10, PBEsol, RPBE) (3 atoms): 57 s on 16 vCPUs (AMD EPYC).", "r²SCAN single point in VASP, with Bader's charges by critic2 (114 atoms): 139 s on 32 vCPUs (AMD EPYC).", "single points in VASP (r²SCAN, HSE06), 2 runs (111 to 114 atoms): 361 to 584 s each on 32 vCPUs (AMD EPYC).", "single points of a free atom or molecule in VASP, in several spin states (r²SCAN, HSE06) (3 atoms): 57 s on 16 vCPUs (AMD EPYC)."]}